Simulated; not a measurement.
{"formula": "CoPt3", "space_group": "P-6m2", "property": "electric field gradients and quadrupole couplings", "method": {"name": "r²SCAN", "program": "dft", "known_error": "These runs use the DFT code's usual PAW data, as the ground state did."}, "notes": ["The gradients are for atoms at rest. Vzz is the tensor's principal value of largest size. A coupling is the size of eQVzz/h, for the isotope's tabulated quadrupole moment Q (Stone, IAEA, INDC(NDS)-0833, 2021). A site's number counts its element's sites in the structure's order.", "Spin–orbit coupling is left out, which can move the gradients at and beside Pt. In our tests it moved some heavy elements' by next to nothing, and Bi's in Bi₂Se₃ by over half.", "The gradients are those of the magnetic state, whose order, uneven filling of the orbitals or slight distortion can give a site a gradient or an asymmetry that the structure's symmetry forbids. Where it makes a site's atoms differ, the largest is given. An NQR line leaves out the hyperfine field of that order, which would split it.", "The remaining notes are on the crystal's structure and ground state.", "r²SCAN puts the magnetic metals Cr, Fe and Co too low in energy beside many of their compounds, so one that has been made can seem unstable, most of all where that element is among its competing phases.", "r²SCAN can give a metal moments that are too large, or that the real one lacks, and can choose the wrong order."], "caution": "Some of these results are doubtful; see the notes after them.", "structure": {"cell": {"a": 2.728, "c": 8.988}, "sites": [["Co", "1a", 0, 0, 0], ["Pt", "1b", 0, 0, 0.5], ["Pt", "2h", "1/3", "2/3", 0.2299]], "relaxed_in": "r²SCAN", "starting_structure": "a calculated one from the Alexandria database"}, "values": {"sites": {"Co": {"Vzz_1e21_V_per_m2": -2.18, "asymmetry": 0.0, "isotope": "59Co", "quadrupole_coupling_size_MHz": 22.2, "highest_NQR_line_MHz": 4.75}, "Pt1": {"Vzz_1e21_V_per_m2": -3.62, "asymmetry": 0.0, "Vzz_axis": "along c"}, "Pt2": {"Vzz_1e21_V_per_m2": 5.32, "asymmetry": 0.0, "Vzz_axis": "along c"}}}, "ground_state": {"method": "r²SCAN", "program": "dft", "energy_above_hull_meV_per_atom": 77, "magnetic_order": "ferromagnetic"}, "notes_on_the_results": {"notes": ["By Löwdin's projections in the DFT code, Pt1's d orbitals hold 9.00 electrons, and dxy + dx²−y² − (dxz + dyz)/2 − dz² is −0.20, with z along the axis of Vzz; Pt2's d orbitals hold 8.98 electrons, and dxy + dx²−y² − (dxz + dyz)/2 − dz² is −0.06, with z along the axis of Vzz. These counts move charge from anions to cations, so they compare only between sites with like neighbours, and to about 0.03 electron. A positive imbalance makes Vzz more positive, but uneven p orbitals, which aren't counted, often outweigh it.", "The gradient at Pt1 and Pt2 is what is left of large parts that cancel.", "At Co, a coarser mesh of k-points may change the gradient by up to a quarter, or by 0.04 × 10²¹ V/m² where it is small.", "We haven't compared a gradient at Pt1 and Pt2 with measurement, so the known error doesn't cover it.", "The remaining notes are on the crystal's structure and ground state.", "The crystal lies 77 meV per atom above another structure of this formula, a measured one (COD 1524398) in space group Pm-3m."]}, "run_times": {"this_property": ["r²SCAN single point with electric field gradients (4 atoms, 21,853 k-points, spin-polarised): 38 s on 16 vCPUs (AMD EPYC).", "r²SCAN single point with electric field gradients on a coarser k-mesh as a check (4 atoms, 8,100 k-points, spin-polarised): 6.2 min on 4 vCPUs (Intel Xeon).", "r²SCAN single point (4 atoms, 4,608 k-points, spin-polarised): 3.6 min on 4 vCPUs (Intel Xeon).", "Together these used 49 vCPU-minutes."]}}